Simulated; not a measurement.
{"formula": "RbRa2Ni2F9", "space_group": "R3m", "property": "magnetic ground state among collinear orders", "method": {"name": "r²SCAN+U (U = 2.4 eV on Ni)", "program": "dft", "known_error": "On oxides and halides with a U in our tests, it told rightly whether a magnet has a net moment or is an antiferromagnet in 158 of 184, missed measured ordered moments by 0.3 μB on average, and gave an order to 10 of 11 that really have none."}, "notes": ["The moments are spins alone, and a site's is that within a sphere whose radius is about 0.4 of its atom's shortest bond.", "A label such as Ni1 counts that element's sites, in the structure's order.", "The values with spin–orbit coupling rest on a further run, with no atom moved and the spins started along c. All the others leave it out.", "Nearly all the compounds of Ra from which the hull is built are copies of like elements' compounds, so a missing competing phase is likelier than usual.", "In our tests on five chlorides and bromides, the gap in r²SCAN with a U was up to 1.5 eV too narrow. We have tested no fluoride, whose gap may be several eV too narrow."], "caution": "Some of these results are doubtful; see the notes after them.", "values": {"magnetic_order": "ferrimagnetic", "kind_of_order_is_decided_in_this_method": true, "net_moment_μB_per_formula_unit": 0.0, "site_moments_μB": {"Ni1": 1.73, "Ni2": -1.72, "F2": 0.04, "F3": -0.04}, "with_spin_orbit": {"sizes_of_spin_moments_μB": {"Ni": 1.72}}, "without_it_on_the_same_k_points": {"sizes_of_spin_moments_μB": {"Ni": 1.73}}, "list_of_orders": [{"order": "spins opposed in all of the Ni1–Ni2 pairs at 4.18 Å and none at 4.68 Å", "energy_meV_per_magnetic_atom": -24}, {"order": "the ground state's order (spins opposed in all of the Ni1–Ni2 pairs at 4.18 Å and all at 4.68 Å)", "energy_meV_per_magnetic_atom": -24}, {"order": "spins opposed in 2/3 of the Ni1–Ni2 pairs at 4.18 Å and none at 4.68 Å", "energy_meV_per_magnetic_atom": -16.5}, {"order": "spins opposed in 2/3 of the Ni1–Ni2 pairs at 4.18 Å and all at 4.68 Å", "energy_meV_per_magnetic_atom": -16.5}, {"order": "parallel spins", "energy_meV_per_magnetic_atom": 0}]}, "structure": {"cell": {"a": 5.854, "c": 21.418}, "sites": [["Rb", "3a", 0, 0, 0], ["Ra", "3a", 0, 0, 0.2149], ["Ra", "3a", 0, 0, 0.4207], ["Ni", "3a", 0, 0, 0.6057], ["Ni", "3a", 0, 0, 0.8244], ["F", "9b", 0.1633, 0.8367, 0.5456], ["F", "9b", 0.1661, 0.8339, 0.3183], ["F", "9b", 0.1655, 0.8345, 0.7771]], "relaxed_in": "r²SCAN+U (U = 2.4 eV on Ni)", "starting_structure": "a guess, made by putting other elements into another crystal's structure, with its cell estimated from like compounds, by learned potentials and a fit to DFT's volumes"}, "ground_state": {"method": "r²SCAN+U", "program": "dft", "energy_above_hull_meV_per_atom": 0}, "notes_on_the_results": {"notes": ["By their coarse meshes of k-points, the list's energies can be several meV off.", "Its opposed Ni moments are equal, as in an antiferromagnet, and it counts as ferrimagnetic only because no symmetry relates their sites. Spins are opposed in all of the Ni1–Ni2 pairs at 4.18 Å and in all at 4.68 Å. The pairs that F bridges at over 140° are Ni–F–Ni at 4.18 Å (176°), all opposed.", "This is the lowest state found from nine collinear starts. The list's distances and energies, per Ni, are from rougher runs with fewer k-points, on the structure relaxed from parallel spins. With the full k-points, and relaxed only where that promised a gain, this state lies 24 meV per Ni below parallel spins. Relaxing this order promised next to no gain, so its structure is the one to which the parallel start relaxed. The list leaves out further states, from −8.5 up."]}}